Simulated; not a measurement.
{"formula": "Sc3AsTe3", "space_group": "P6_3/m", "property": "relaxed structure and formation energy", "method": {"name": "r²SCAN+rVV10", "program": "dft", "known_error": "On compounds with a large volume per atom in our tests, it missed measured formation enthalpies by 0.06 eV per atom and volumes by 1.7% on average. Its competing phases and elements may have used any of our builds. Put on one zero, their energies agreed within 0.13 meV per atom in nine of ten, but about one magnetic run in fifty ended in another state."}, "notes": ["A learned potential took the relaxation's first steps, and DFT finished it. No distortion of lower symmetry was looked for, except any that an order of spins or orbitals brings, so the crystal may be unstable against one.", "The values with spin–orbit coupling rest on a further run, with no atom moved. All the others leave it out.", "The hull is built from a list of measured and predicted phases of these elements, in the same method. Most of those were relaxed by a learned potential and then loosely by DFT, which in a few left the potential's cell as it was.", "In our tests the cohesive energies of 22 transition metals missed by 0.4 eV per atom on average, and a compound carries its elements' errors in proportion.", "The formation energy is relative to hcp Sc (ferromagnetic in r²SCAN+rVV10, unlike the real metal; the moments lower that metal by about 40 meV per Sc atom), grey As and trigonal Te.", "Our list of phases has no other structure of this formula, so none was compared."], "caution": "Some of these results are doubtful; see the notes after them.", "structure": {"cell": {"a": 11.156, "c": 3.929}, "sites": [["Sc", "6h", 0.4946, 0.1482, 0.25], ["As", "2c", "1/3", "2/3", 0.25], ["Te", "6h", 0.3532, 0.311, 0.25]], "relaxed_in": "r²SCAN+rVV10", "before_relaxation": {"source": "a calculated one from the Open Quantum Materials Database", "space_group": "P6_3/m", "cell": {"a": 11.104, "c": 3.906}, "sites": [["Sc", "6h", 0.4962, 0.1468, 0.25], ["As", "2c", "1/3", "2/3", 0.25], ["Te", "6h", 0.3495, 0.3069, 0.25]]}}, "values": {"formation_energy_eV_per_atom": -1.41, "energy_above_hull_meV_per_atom": 80, "cohesive_energy_eV_per_atom": 4.73, "band_gap_eV": 0.0, "states_at_fermi_level_per_eV_per_atom": 0.06, "unenhanced_sommerfeld_coefficient_mJ_per_K2_per_mol_of_atoms": 0.14, "density_g_per_cm3": 4.65, "volume_Å3_per_atom": 30.25, "magnetic_order": "none", "formation_energy_with_spin_orbit_eV_per_atom": -1.404, "band_gap_with_spin_orbit_eV": 0.0, "states_at_fermi_level_with_spin_orbit_per_eV_per_atom": 0.06, "dimensions_of_bonding": 3, "is_polar": false, "nearest_neighbours_Å": {"Sc–As": 2.8, "Sc–Te": 2.87}, "neighbours": {"Sc": "2 As at 2.80 Å, 4 Te (2 at 2.87 and 2 at 2.94 Å) and 2 Sc at 3.46 Å [ScAs₂Te₄ octahedron, angles 86 to 96°]", "As": "6 Sc at 2.80 Å", "Te": "4 Sc (2 at 2.87 and 2 at 2.94 Å)"}, "lowest_mixture_of_other_formulas": [{"formula": "Sc2Te3", "space_group": "Fddd", "share_of_atoms": 0.714, "formation_energy_eV_per_atom": -1.442, "structure_is_from": "the Materials Project"}, {"formula": "ScAs", "space_group": "Fm-3m", "share_of_atoms": 0.286, "formation_energy_eV_per_atom": -1.612, "structure_is_from": "the Materials Project"}], "energy_above_that_mixture_meV_per_atom": 80}, "notes_on_the_results": {"notes": ["The states at the Fermi level are averaged over about 0.1 eV. Its bands overlap so little that this average may be what gives it most of them, so they and the Sommerfeld coefficient are only rough.", "Through its 2 As and 4 Te, Sc shares faces with 2 Sc, edges with 4 Sc, and corners with 8 Sc (Sc–As/Te–Sc 131 to 138°).", "No lower state came from starting with parallel spins.", "It has no gap, as the valence and conduction bands overlap, by at least 0.06 eV.", "With spin–orbit coupling it has no gap, as the valence and conduction bands overlap by at least 0.02 eV. Without it there is none, as they overlap by at least 0.06 eV. The two overlaps come from different k-points, so a change in them needn't all be the coupling's.", "Its bands, in r²SCAN+rVV10, touch or overlap only slightly, and that functional can close a real gap."]}, "run_times": {"relaxation_and_ground_state": ["The learned potential PET-MAD, first guess at the structure, which DFT may not use (14 atoms): 12 s on 4 vCPUs (Intel Xeon).", "r²SCAN+rVV10 single point (14 atoms, 24 k-points, spin-polarised): 35 s on 4 vCPUs (AMD EPYC).", "r²SCAN+rVV10 single point, 4 runs (14 atoms): from 8 s (144 k-points, light settings) to 12 s (325 k-points) on 16 vCPUs (AMD EPYC), summing to 43 s.", "r²SCAN+rVV10 relaxation (14 atoms, 160 k-points, 5 steps): 15 s on 16 vCPUs (AMD EPYC).", "r²SCAN+rVV10 single point with band energies, 4 runs (14 atoms, 160 k-points): from 11 s (bands at 14 k-points) to 26 s (bands at 227 k-points) on 16 vCPUs (AMD EPYC), summing to 71 s.", "r²SCAN+rVV10 single point with density of states (14 atoms, 72 k-points, 576-point k-mesh for the density of states): 27 s on 16 vCPUs (AMD EPYC).", "r²SCAN+rVV10+SOC single point with density of states (14 atoms, 72 k-points, 576-point k-mesh for the density of states): 4.2 min on 16 vCPUs (AMD EPYC).", "r²SCAN+rVV10+SOC single point with band energies (14 atoms, 72 k-points, bands at 12 k-points): 26 s on 16 vCPUs (AMD EPYC).", "Together these used 2.0 vCPU-hours."]}}